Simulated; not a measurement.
{"formula": "NaCuZrS3", "space_group": "Cmcm", "property": "self-trapping of a carrier as a small polaron", "of": {"carrier": "hole"}, "method": {"name": "r²SCAN supercell at one k-point, searched from several distortions in PBEsol, with the carrier's self-interaction avoided by taking its energy from an orbital of the distorted, neutral cell and its forces from a run with a twentieth of it", "program": "VASP 6.6.1, with our DFT code for the permittivities", "known_error": "In 34 cases in oxides and halides, of which only three were free holes, it agreed with measurement on whether a carrier traps itself."}, "notes": ["A starting distortion around a single atom was calculated for Cu and S, and for no other element.", "Only a few of the crystal's bonds and sites were distorted, so a trap elsewhere isn't ruled out.", "The remaining notes are on the crystal's structure and ground state.", "r²SCAN puts Cu's and Ag's filled d levels too high, so such a compound's gap is typically 0.6 to 1.1 eV too narrow, and can close."], "structure": {"cell": {"a": 3.704, "b": 12.969, "c": 9.782}, "sites": [["Na", "4c", 0, 0.2501, 0.25], ["Cu", "4c", 0, 0.5302, 0.25], ["Zr", "4a", 0, 0, 0], ["S", "4c", 0, 0.9229, 0.25], ["S", "8f", 0, 0.3693, 0.5604]], "relaxed_in": "r²SCAN", "starting_structure": "a calculated one from the Materials Project"}, "values": {"trapping_energy_eV": 0.0}, "ground_state": {"method": "r²SCAN", "program": "our DFT code", "energy_above_hull_meV_per_atom": 0, "magnetic_order": "none"}, "notes_on_the_results": {"notes": ["The supercell has 60 atoms, and its images lie 9.8 Å apart. In that cell, at one mean-value k-point, away from Γ, VASP relaxed six starting distortions with PBEsol, in which none bound the hole, and then the likeliest of them with r²SCAN. In r²SCAN, at that k-point, the undistorted cell's highest filled orbital is 55% on Cu and 41% on S, counting only what lies within spheres about the atoms.", "No self-trapped hole was found. From the likeliest starting structure it spread too far to count as localised in both functionals, even when the forces that it exerts on the atoms were artificially increased. So the trapping energy is given as 0. A large polaron, wider than the cell, isn't ruled out."]}, "run_times": {"this_property": ["Our DFT code, r²SCAN single point (12 atoms, 48 k-points): 5 s on 4 vCPUs (AMD EPYC).", "Our DFT code, r²SCAN DFPT Γ-point phonons, permittivity and Born charges with their ground state (12 atoms, 120 k-points, 675-point k-mesh for the density and further k-points of its own for the field's response): 2.2 min on 16 vCPUs (AMD EPYC).", "pydefect, finite-size charge corrections: 5 s on 4 vCPUs (AMD EPYC)."]}}